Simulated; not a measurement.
{"formula": "CsH2SI", "space_group": "Pmma", "property": "refractive index and optical absorption", "method": {"name": "r²SCAN+rVV10 by independent particles, moved to HSE06's gap, without excitons, local fields, phonons or spin–orbit coupling", "program": "dft", "known_error": "In our tests on 54 crystals with direct gaps over 1.2 eV, it missed the refractive index measured below the gap by 3% on average, while Abbe numbers were about a quarter too high, and absorption near the edge was often only half the measured."}, "notes": ["Local fields would lower the index and the absorption most for light polarised perpendicular to its layers. In our tests on four layered semiconductors, that index less the one within the layers was 0.2 to 0.6 too high, so a large birefringence may be half the real one, and a small one many times too small or of the wrong sign. If p, d or f levels of I form a band edge, spin–orbit coupling mixes them, which can brighten a weak or forbidden transition, though not one that parity forbids, and can shrink the spread between polarisations.", "The remaining notes are on the crystal's structure and ground state.", "The gap in r²SCAN+rVV10 is typically 20 to 30% too narrow, by our tests.", "With spin–orbit coupling a gap in r²SCAN+rVV10 is usually too narrow, so it needn't be nearer the real one than the gap without."], "caution": "Some of these results are doubtful; see the notes after them.", "structure": {"cell": {"a": 10.444, "b": 5.595, "c": 5.596}, "sites": [["Cs", "2a", 0, 0, 0], ["H", "4k", 0.25, 0.1779, 0.3657], ["S", "2e", 0.25, 0, 0.5314], ["I", "2f", 0.25, 0.5, -0.0002]], "relaxed_in": "r²SCAN+rVV10", "starting_structure": "a calculated one, made by putting other elements into a structure from the Materials Project or the Crystallography Open Database and relaxing it with the learned potential PET-OMat"}, "values": {"refractive_index_at_long_wavelengths": 1.7, "electronic_permittivity": 2.9, "refractive_index_at_589_nm": 1.74, "refractive_index_at_589_nm_by_polarisation": {"along a": 1.68, "along b": 1.79, "along c": 1.75}, "birefringence_at_long_wavelengths": 0.096, "birefringence_at_589_nm": 0.109, "abbe_number": 26, "onset_of_direct_absorption_at_1_per_μm_eV": 4.88, "onset_above_band_gap_eV": 0.16, "onset_of_direct_absorption_at_10_per_μm_eV": 5.51, "direct_absorption_at_589_nm_per_μm": 0, "efficiency_of_an_ideal_solar_cell_0.5_μm_thick_by_direct_absorption_percent": 0.0}, "ground_state": {"method": "r²SCAN+rVV10", "program": "dft", "energy_above_hull_meV_per_atom": 40, "magnetic_order": "none"}, "notes_on_the_results": {"notes": ["Every transition is moved up by 0.66 eV, which makes the least direct gap 4.72 eV, as in HSE06. That is also its band gap.", "The transition across r²SCAN+rVV10's least direct gap, at Γ, is forbidden or nearly so: its Kane energy 2|p|²/m is under 0.01 eV. The first transition at that point whose mean Kane energy is 1 eV or more lies 0.56 eV higher.", "Some polarisation reaches 1 per μm at 4.80 eV, and at 5.38 eV all of them do, a spread of 0.58 eV. By axis, it is first reached at 4.88 eV along a, 5.38 eV along b and 4.80 eV along c.", "Up to 12 eV, the mean ε₂, smoothed by 0.1 eV, has peaks of 4.8 at 6.1 eV and 3.6 at 8.0 eV.", "Spin–orbit coupling, which is left out, narrows the least direct gap by 0.22 eV, and may move the onsets by as much.", "The onsets share the error of HSE06's gap. In our tests on crystals other than halides to which it gave 4 to 6 eV, HSE06 missed 14 measured band gaps by 0.4 eV on average, nearly always too narrow, and 28 edges of absorption by as much, either way.", "The remaining notes are on the crystal's structure and ground state.", "The crystal's relaxation moved far from the starting structure."]}, "run_times": {"this_property": ["HSE06 single point with band energies (10 atoms, 18 k-points, bands at 6 k-points): 11 s on 16 vCPUs (Intel Xeon).", "r²SCAN+rVV10 single point with independent-particle optics (10 atoms, 75 k-points, 91 bands, k·p interpolation between the k-points): 59 s on 4 vCPUs (Intel Xeon).", "r²SCAN+rVV10 single point with independent-particle optics (10 atoms, 75 k-points, 1 k-point for the optics, 28 empty bands): 16 s on 4 vCPUs (AMD EPYC).", "Together these used 7.9 vCPU-minutes."]}}